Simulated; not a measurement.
{"formula": "CoAu2InO6", "space_group": "C2/c", "property": "refractive index and optical absorption", "method": {"name": "r²SCAN+U by independent particles, moved to HSE06's gap, without excitons, local fields, phonons or spin–orbit coupling", "program": "dft"}, "notes": ["The onsets share the error of HSE06's gap. In our one test on a compound with trivalent Cu, Ag or Au, the mixed-valent AgO, HSE06's gap was a few tenths of an eV narrower than the measured one, though it often overstates other metals' gaps between d levels.", "The remaining notes are on the crystal's structure and ground state.", "In a compound of low-spin Fe, Co or Ni without moments, the gap in r²SCAN+U can be too wide as well as too narrow."], "caution": "Some of these results are doubtful; see the notes after them.", "structure": {"cell": {"a": 11.882, "b": 7.233, "c": 5.523, "beta": 105.43}, "sites": [["Co", "4e", 0, 0.1022, 0.25], ["Au", "8f", 0.2491, 0.356, 0.2608], ["In", "4e", 0, 0.6515, 0.25], ["O", "8f", 0.0794, 0.3004, 0.1425], ["O", "8f", 0.0806, 0.0883, 0.6147], ["O", "8f", 0.1788, 0.3938, 0.7317]], "relaxed_in": "r²SCAN+U (U = 2.3 eV on Co)", "starting_structure": "a calculated one from the Alexandria database"}, "values": {"refractive_index_at_long_wavelengths": 2.54, "electronic_permittivity": 6.47, "refractive_index_at_589_nm": 2.69, "refractive_index_at_589_nm_by_polarisation": {"along c": 2.32, "along b": 2.84, "perpendicular to the bc plane": 2.88}, "birefringence_at_long_wavelengths": 0.481, "birefringence_at_589_nm": 0.555, "abbe_number": null, "onset_of_direct_absorption_at_1_per_μm_eV": 2.98, "onset_above_band_gap_eV": 0.41, "onset_of_direct_absorption_at_10_per_μm_eV": 3.66, "direct_absorption_at_589_nm_per_μm": 0, "efficiency_of_an_ideal_solar_cell_0.5_μm_thick_by_direct_absorption_percent": 4.7}, "ground_state": {"method": "r²SCAN+U", "program": "dft", "energy_above_hull_meV_per_atom": 80, "magnetic_order": "none"}, "notes_on_the_results": {"notes": ["The shift to HSE06's gap, of 1.29 eV, is probably set by d or f levels. It would then be false for the other transitions, and this spectrum far from the real one.", "Every transition is moved up by 1.29 eV, which makes the least direct gap 2.57 eV, as in HSE06. That is also its band gap.", "The transition across r²SCAN+U's least direct gap, at Γ, is forbidden or nearly so: its Kane energy 2|p|²/m is under 0.01 eV. The first transition at that point whose mean Kane energy is 1 eV or more lies 1.76 eV higher.", "Direct absorption that is under 1 per μm, but can still matter in a thick piece, begins at the least direct gap of 2.57 eV.", "Some polarisation reaches 1 per μm at 2.97 eV, and at 3.09 eV all of them do, a spread of 0.12 eV. The first polarisation lies nearly perpendicular to the bc plane and the last along b, 90° apart.", "Up to 10 eV, the mean ε₂, smoothed by 0.1 eV, has peaks of 11 at 5.6 eV and 4.1 at 8.5 eV.", "The mean index rises by 0.1341 from 656 to 486 nm, for an Abbe number of 12.6, which doesn't count, since the crystal absorbs at or near those wavelengths.", "Sunlight (AM1.5G) offers 5.4 mA/cm² above the band gap of 2.57 eV, of which a film 500 nm thick on a mirror, with no reflection at its front, absorbs 2.3. With only the radiative loss of a perfect absorber with that gap, a film's efficiency would be 4.7%. That is as uncertain as the absorption near the edge.", "The shift exceeds the gap that it corrects, so the strength of the absorption near the edge is uncertain. If p, d or f levels of Au form a band edge, spin–orbit coupling mixes them, which can brighten a weak or forbidden transition, though not one that parity forbids, and can shrink the spread between polarisations.", "If this gap lies between the filled and the empty d levels of Co, HSE06 may overstate it, since in pyrite it sets such levels over 1 eV farther apart than GW does (Zhang and Jiang, 2021, Front. Chem. 9, 747972). The onsets would then be too high, and the index too low.", "In hindsight, the test on AgO probably shows no error of HSE06's."], "on_the_method": {"known_error": "In our test on pyrite, in which so large a shift was set by d levels, this method put the edge of absorption over 1 eV too high."}}, "run_times": {"this_property": ["HSE06 single point (20 atoms, 64 k-points): 35 s on 16 vCPUs (Intel Xeon).", "r²SCAN+U single point with independent-particle optics (20 atoms, 175 k-points, 167 bands, k·p interpolation between the k-points): 49 s on 16 vCPUs (Intel Xeon).", "r²SCAN+U single point with independent-particle optics (20 atoms, 175 k-points, 1 k-point for the optics, 36 empty bands): 19 s on 16 vCPUs (Intel Xeon).", "Together these used 27 vCPU-minutes."]}}